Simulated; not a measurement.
{"formula": "MnCr2Te6", "space_group": "C2/m", "property": "magnetic ground state among collinear orders", "method": {"name": "r²SCAN+rVV10", "program": "dft", "known_error": "On metals of V to Ni other than oxides and halides in our tests, it told rightly whether a magnet has a net moment or is an antiferromagnet in 82 of 96, made strong magnets' net moments 14% too large on average, and gave moments to 13 of 22 that have no magnetic order. Its competing phases and elements may have used any of our builds. Put on one zero, their energies agreed within 0.13 meV per atom in nine of ten, but about one magnetic run in fifty ended in another state."}, "notes": ["The moments are spins alone, and a site's is that within a sphere whose radius is about 0.4 of its atom's shortest bond.", "A label such as Te1 counts that element's sites, in the structure's order.", "The values with spin–orbit coupling rest on a further run, with no atom moved and the spins started along c. All the others leave it out.", "The polarisation is averaged over about 0.1 eV.", "Moments that are too large can reverse the polarisation's sign, as they do in iron.", "In our tests, without rVV10, r²SCAN made most magnetic metals' net moments too large, a few by over half. A weak moment can be several times too large, and even a large one may not be real."], "caution": "Some of these results are doubtful; see the notes after them.", "structure": {"cell": {"a": 13.903, "b": 3.866, "c": 9.017, "beta": 103.19}, "sites": [["Mn", "2a", 0, 0, 0], ["Cr", "4i", 0.3338, 0, 0.6662], ["Te", "4i", 0.0282, 0, 0.3074], ["Te", "4i", 0.3053, 0, 0.3607], ["Te", "4i", 0.3624, 0, 0.9723]], "relaxed_in": "r²SCAN+rVV10", "starting_structure": "a calculated one from the Alexandria database"}, "values": {"magnetic_order": "ferromagnetic", "kind_of_order_is_decided_in_this_method": false, "net_moment_μB_per_formula_unit": 8.21, "magnetisation_T": 0.41, "site_moments_μB": {"Mn": 3.52, "Cr": 2.98, "Te1": -0.2, "Te2": -0.18, "Te3": -0.19}, "spin_polarisation_at_fermi_level_percent": 24, "with_spin_orbit": {"sizes_of_spin_moments_μB": {"Mn": 3.52, "Cr": 2.99, "Te": 0.2}, "net_spin_moment_μB_per_formula_unit": 8.11}, "without_it_on_the_same_k_points": {"sizes_of_spin_moments_μB": {"Mn": 3.51, "Cr": 2.98, "Te": 0.21}, "net_spin_moment_μB_per_formula_unit": 8.03}, "list_of_orders": [{"order": "parallel spins", "energy_meV_per_magnetic_atom": 0}, {"order": "spins opposed in none of the Mn–Mn pairs at 3.86 Å, none of the Cr–Cr pairs at 3.86 Å, none of the Cr–Mn pairs at 3.86 Å and all of the Cr–Cr pairs at 6.08 Å", "energy_meV_per_magnetic_atom": 5.2}, {"order": "spins opposed in none of the Mn–Mn pairs at 3.86 Å, half of the Cr–Cr pairs at 3.86 Å, none of the Cr–Mn pairs at 3.86 Å and all of the Cr–Cr pairs at 6.08 Å", "energy_meV_per_magnetic_atom": 42}, {"order": "Cr opposed to Mn (spins opposed in none of the Mn–Mn pairs at 3.86 Å, none of the Cr–Cr pairs at 3.86 Å, all of the Cr–Mn pairs at 3.86 Å and none of the Cr–Cr pairs at 6.08 Å)", "energy_meV_per_magnetic_atom": 80}, {"order": "spins opposed in all of the Mn–Mn pairs at 3.86 Å, 3/4 of the Cr–Cr pairs at 3.86 Å, half of the Cr–Mn pairs at 3.86 Å and none of the Cr–Cr pairs at 6.08 Å", "energy_meV_per_magnetic_atom": 99}]}, "ground_state": {"method": "r²SCAN+rVV10", "program": "dft", "energy_above_hull_meV_per_atom": 7}, "notes_on_the_results": {"notes": ["By their coarse meshes of k-points, the list's energies can be several meV off.", "The magnetic order is undecided, since the lowest states are too close to rank with confidence. One of them has opposed spins and no net moment, and the values are for another.", "This is the lowest state found from 13 collinear starts. The list's distances and energies, per Mn or Cr atom, are from rougher runs with fewer k-points, on the structure relaxed from parallel spins. With the two compared states relaxed and with the full k-points, the best other state lies 2.0 meV per Mn or Cr atom higher. The list leaves out further states, from +48 up."]}}